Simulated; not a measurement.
{"formula": "CaBi2PtO6", "space_group": "R3", "property": "infrared spectrum", "method": {"name": "r²SCAN, from the harmonic vibrations at Γ and the Born charges", "program": "dft", "known_error": "In our tests of r²SCAN on 200 measured infrared and Raman lines of 41 crystals, half of the frequencies were within 1.6% and nine in ten within 7%, soft ones worst, but no intensity was compared with a measurement."}, "notes": ["By symmetry, the optical modes are 9A + 9E, seen in both Raman and infrared spectra.", "Only a few kinds of bond are examined in naming a mode's motion, so it may also stretch others.", "The lines are at their harmonic, transverse frequencies. Stability away from Γ wasn't calculated. Intensities are areas, averaged over directions and for a mole of the formula as it's written. A relative one has the largest as 100. Brackets give the direction of the field that is absorbed. Only the main shares of the kinetic energy are given.", "r²SCAN can greatly overstate the polar distortion of a salt of Pb or Bi, and the frequencies and the static permittivity may then be well off.", "The values leave out spin–orbit coupling.", "The remaining notes are on the crystal's structure and ground state.", "In our tests on compounds of Rh, Ir, Pd, Pt or Au with oxygen or a halogen, the gap in r²SCAN was typically 30 to 50% narrower than HSE06's, which may itself be too wide.", "With spin–orbit coupling a gap in r²SCAN is usually too narrow, so it needn't be nearer the real one than the gap without."], "caution": "Some of these results are doubtful; see the notes after them.", "values": {"infrared_active_lines": 18, "strongest_line_cm-1": 499, "its_intensity_km_per_mol": 1346, "total_intensity_km_per_mol": 8112, "highest_polar_longitudinal_frequency_cm-1": 666, "lines": [{"frequency_cm-1": 55, "symmetry": "E (⊥ c)", "relative_intensity": 60, "raman_active": true, "kinetic_energy": "Bi 70%, O 16%"}, {"frequency_cm-1": 106, "symmetry": "A (∥ c)", "relative_intensity": 1, "raman_active": true, "kinetic_energy": "Bi 88%"}, {"frequency_cm-1": 125, "symmetry": "A (∥ c)", "relative_intensity": 39, "raman_active": true, "kinetic_energy": "Bi 45%, Pt 30%, O 21%"}, {"frequency_cm-1": 127, "symmetry": "E (⊥ c)", "relative_intensity": 37, "raman_active": true, "kinetic_energy": "Bi 66%, Pt 20%"}, {"frequency_cm-1": 214, "symmetry": "E (⊥ c)", "relative_intensity": 22, "raman_active": true, "kinetic_energy": "O 87%", "motion": "turns PtO₆ groups"}, {"frequency_cm-1": 232, "symmetry": "A (∥ c)", "relative_intensity": 7, "raman_active": true, "kinetic_energy": "O 88%", "motion": "turns PtO₆ groups"}, {"frequency_cm-1": 255, "symmetry": "E (⊥ c)", "relative_intensity": 46, "raman_active": true, "kinetic_energy": "Ca 56%, O 39%"}, {"frequency_cm-1": 260, "symmetry": "A (∥ c)", "relative_intensity": 30, "raman_active": true, "kinetic_energy": "Ca 68%, O 26%"}, {"frequency_cm-1": 271, "symmetry": "A (∥ c)", "relative_intensity": 2, "raman_active": true, "kinetic_energy": "O 84%", "motion": "bends PtO₆ groups"}, {"frequency_cm-1": 275, "symmetry": "E (⊥ c)", "relative_intensity": 4, "raman_active": true, "kinetic_energy": "O 69%, Ca 23%", "motion": "bends PtO₆ groups"}, {"frequency_cm-1": 344, "symmetry": "E (⊥ c)", "relative_intensity": 100, "raman_active": true, "kinetic_energy": "O 80%, Pt 15%", "motion": "bends PtO₆ groups"}, {"frequency_cm-1": 354, "symmetry": "A (∥ c)", "relative_intensity": 42, "raman_active": true, "kinetic_energy": "O 78%, Pt 18%", "motion": "bends PtO₆ groups"}, {"frequency_cm-1": 373, "symmetry": "E (⊥ c)", "relative_intensity": 4, "raman_active": true, "kinetic_energy": "O 97%", "motion": "bends PtO₆ groups"}, {"frequency_cm-1": 449, "symmetry": "A (∥ c)", "relative_intensity": 4, "raman_active": true, "kinetic_energy": "O 98%", "motion": "bends PtO₆ groups"}, {"frequency_cm-1": 499, "symmetry": "E (⊥ c)", "relative_intensity": 100, "raman_active": true, "kinetic_energy": "O 93%", "motion": "stretches Pt–O antisymmetrically"}, {"frequency_cm-1": 527, "symmetry": "A (∥ c)", "relative_intensity": 55, "raman_active": true, "kinetic_energy": "O 90%", "motion": "stretches Pt–O antisymmetrically"}, {"frequency_cm-1": 640, "symmetry": "E (⊥ c)", "relative_intensity": 45, "raman_active": true, "kinetic_energy": "O 96%", "motion": "stretches Pt–O antisymmetrically"}, {"frequency_cm-1": 660, "symmetry": "A (∥ c)", "relative_intensity": 4, "raman_active": true, "kinetic_energy": "O 99%", "motion": "stretches Pt–O"}]}, "structure": {"cell": {"a": 5.812, "c": 14.551}, "sites": [["Ca", "3a", 0, 0, 0], ["Bi", "3a", 0, 0, 0.2181], ["Bi", "3a", 0, 0, 0.7251], ["Pt", "3a", 0, 0, 0.5145], ["O", "9b", 0.0073, 0.412, 0.7774], ["O", "9b", 0.0473, 0.7636, 0.6014]], "relaxed_in": "r²SCAN", "starting_structure": "a calculated one from the Alexandria database"}, "ground_state": {"method": "r²SCAN", "program": "dft", "energy_above_hull_meV_per_atom": 60, "magnetic_order": "none"}, "notes_on_the_results": {"notes": ["The second strongest line, at 344 cm⁻¹, is 100% as strong as the strongest, so a small error could make them change places.", "The Born charges, as means over directions and each element's atoms, are 2.76 for Ca, 4.48 for Bi, 2.49 for Pt and −2.37 for O. A line's dipole needn't follow from the mean Born charges, since their principal values run from 3.37 to 5.10 for Bi and from −3.26 to −1.20 for O.", "The stiffness against its softest strain is too small, or too uncertain, to tell whether the structure is mechanically stable."]}, "run_times": {"this_property": ["r²SCAN DFPT Γ-point phonons, permittivity and Born charges with their ground state (10 atoms, 5×5×5 k-mesh, further k-points of its own for the field's response): 38 s on 16 vCPUs (Intel Xeon).", "r²SCAN DFPT Γ-point phonons with their ground state (10 atoms, 432 k-points): 1.7 min on 16 vCPUs (Intel Xeon).", "Together these used 37 vCPU-minutes."]}}